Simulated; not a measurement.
{"formula": "PoO2", "space_group": "Fm-3m", "property": "electronic permittivity and Born charges", "method": {"name": "HSE06 perturbation theory, with the ions held, on the structure from r²SCAN", "program": "dft", "known_error": "In our tests of HSE06 on 19 crystals without moments, the electronic permittivity was typically 2% from the measured one, and at worst 35% too low, but no tested crystal had Po."}, "notes": ["The indices and the reflectance, at normal incidence, hold well below the gap and above the vibrations, and the polarisability is by Clausius and Mossotti's relation.", "The structure's stability wasn't tested in HSE06.", "The values leave out spin–orbit coupling.", "The remaining notes are on the crystal's structure and ground state.", "A real form can lie above another if it is made at high pressure or temperature. DFT can also misrank two forms, as r²SCAN puts rutile above anatase, and hcp Co above bcc.", "Nearly all the compounds of Po from which the hull is built are copies of like elements' compounds, so a missing competing phase is likelier than usual.", "Without spin–orbit coupling, the gap in r²SCAN of a compound of Pb, Bi or Po can be far wider than the real one, as it is in PbTe and Bi₂Te₃.", "With spin–orbit coupling a gap in r²SCAN is usually too narrow, so it needn't be nearer the real one than the gap without."], "caution": "The crystal's structure or ground state is in some doubt; see the notes after the results.", "values": {"electronic_permittivity": 7.03, "refractive_index": 2.65, "principal_refractive_indices": [2.652, 2.652, 2.652], "birefringence": 0.0, "reflectance_below_the_gap": 0.205, "electronic_polarisability_Å3_per_formula_unit": 6.46, "electronic_permittivity_tensor": [[7.03, 0, 0], [0, 7.03, 0], [0, 0, 7.03]], "born_charges_e": [{"site": "Po", "mean": 6.78}, {"site": "O", "mean": -3.39}]}, "structure": {"cell": {"a": 5.453}, "sites": [["Po", "4a", 0, 0, 0], ["O", "8c", 0.25, 0.25, 0.25]], "relaxed_in": "r²SCAN", "starting_structure": "a measured one from the Crystallography Open Database"}, "ground_state": {"method": "r²SCAN", "program": "dft", "energy_above_hull_meV_per_atom": 73, "magnetic_order": "none"}, "notes_on_the_results": {"notes": ["The remaining notes are on the crystal's structure and ground state.", "Its volume ends 9% smaller than in the measured structure from which it began, which is beyond the usual error.", "The crystal lies 73 meV per atom above another structure of this formula, one built by analogy with a form of TeO₂, in space group Pbca."]}, "run_times": {"this_property": ["HSE06 single point (3 atoms, 4×4×4 k-mesh): 5 s on 16 vCPUs (AMD EPYC).", "HSE06 DFPT permittivity and Born charges with their ground state (3 atoms, 4×4×4 k-mesh, further k-points of its own for the field's response): 12 s on 16 vCPUs (AMD EPYC).", "Together these used 4.5 vCPU-minutes."]}}